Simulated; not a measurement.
{"formula": "Hg5S4Cl2", "space_group": "Cm", "property": "orbital make-up of the electronic states", "method": {"name": "r²SCAN+rVV10, with Löwdin's projections of the states", "program": "our DFT code", "known_error": "In our tests on 61 crystals, our DFT code and VASP agreed within 0.05 eV on a centre and 1 point on a share nine times in ten, but another choice of orbitals often changes a share by 10 to 60% of itself, and typically moves a centre by 0.1 eV, or by 0.3 for an early metal's d and 0.7 for a metal's p."}, "notes": ["Our DFT code projects the states on free atoms' orbitals, made orthogonal by Löwdin's method, and our own script averages over energy, so counts and shares are approximate.", "A shell's centre is the mean energy of the middle 80% of its filled states, over all its element's atoms, and its marks are the means around their 10% and 90% points. Its count includes its share of the bonds, so a formally empty shell has one too.", "Energies are from the valence-band top, and states are counted down to −17 eV. A shell may have gaps between its marks, so its centre is a mean and needn't be a level. Weight in a distant band can pull a mark far out, and the centre too.", "The shares of the highest filled and the lowest empty state are means over any states that are degenerate with them. Those within 0.3 eV can differ, since a flatter band nearby can outweigh that state.", "These states are calculated without spin–orbit coupling, which would split Hg 5d."], "caution": "Some of these results are doubtful; see the notes after them.", "structure": {"cell": {"a": 14.464, "b": 4.215, "c": 9.763, "beta": 102.09}, "sites": [["Hg", "2a", 0, 0, 0], ["Hg", "2a", 0.0156, 0, 0.6228], ["Hg", "2a", 0.2908, 0, 0.6926], ["Hg", "2a", 0.4146, 0, 0.3041], ["Hg", "2a", 0.6832, 0, 0.3284], ["S", "2a", 0.2668, 0, 0.4282], ["S", "2a", 0.5419, 0, 0.1319], ["S", "2a", 0.5537, 0, 0.5096], ["S", "2a", 0.8917, 0, 0.7671], ["Cl", "2a", 0.1698, 0, 0.8457], ["Cl", "2a", 0.8329, 0, 0.1525]], "relaxed_in": "r²SCAN+rVV10", "starting_structure": "a calculated one from the Alexandria database"}, "values": {"filled_shells": {"Hg 5d": {"electrons_per_atom": 9.9, "centre_eV": -6.23, "lower_mark_eV": -6.9, "upper_mark_eV": -4.6}, "S 3p": {"electrons_per_atom": 5.0, "centre_eV": -2.56, "lower_mark_eV": null, "upper_mark_eV": -0.5}, "Cl 3p": {"electrons_per_atom": 5.6, "centre_eV": -2.31, "lower_mark_eV": -5.0, "upper_mark_eV": -1.2}}, "shares_within_0.3_eV_of_the_valence_band_top_percent": {"S 3p": 76, "Hg 5d": 14, "Cl 3p": 7, "the rest": 3}, "shares_within_0.3_eV_of_the_conduction_band_bottom_percent": {"S 3p": 20, "Cl 3p": 7, "Hg 5d": 3, "the rest": 70}, "shares_of_the_highest_filled_state_percent": {"S 3p": 77, "Hg 5d": 16, "Cl 3p": 5, "the rest": 2}, "shares_of_the_lowest_empty_state_percent": {"S 3p": 14, "Cl 3p": 8, "Hg 5d": 2, "the rest": 76}}, "ground_state": {"method": "r²SCAN+rVV10", "program": "our DFT code", "energy_above_hull_meV_per_atom": 104, "magnetic_order": "none"}, "notes_on_the_results": {"notes": ["Part of S 3p lies far down, among the s bands, which pull its lower mark down to −6.6 eV, so that isn't given as a value.", "The rest of the states lies in shells that aren't named, such as most elements' outer s, or in no orbital, as between the atoms. At the conduction-band bottom it is so large that the named shells are a poor description. Most metals' empty p shells aren't projected on, so their neighbours' counts and shares take in part of that weight.", "The remaining notes are on the crystal's structure and ground state.", "The crystal's relaxation moved far from the starting structure.", "In r²SCAN+rVV10, a gap as narrow as this crystal's is often half the real one, or less."]}, "run_times": {"this_property": ["Our DFT code, r²SCAN+rVV10 single point with density of states (11 atoms, 147 k-points, 1,176-point k-mesh for the density of states): 1.9 min on 16 vCPUs (Intel Xeon)."]}}